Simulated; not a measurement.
{"formula": "Ba3Sr2Ca3", "space_group": "Immm", "property": "plasma frequency and Fermi velocity", "method": {"name": "r²SCAN", "program": "The DFT code and BoltzTraP2 26.3.1", "known_error": "In our tests on 28 metals, its plasma frequencies missed the measured ones by 13% in the median and were mostly too high, most of all in the magnets Fe and FeSn, at 1.7 and 2.6 times the measured."}, "notes": ["BoltzTraP2 interpolated the bands from 1449 irreducible k-points. The sums over the Fermi surface are at 300 K, without spin–orbit coupling. The plasma frequency is Drude's, unscreened. All electrons are taken to have one mean free path λ, which isn't calculated. Correlations that make electrons heavier are left out.", "These are the figures of the magnetic order that is given, and can change much with that order."], "caution": "Some of these results are doubtful; see the notes after them.", "values": {"plasma_frequency_eV": 1.5, "rms_fermi_velocity_1e5_m_per_s": 3.01, "resistivity_times_mean_free_path_1e-16_ohm_m2": 71.5, "lowest_plasma_frequency_eV": 1.29, "highest_plasma_frequency_eV": 1.76, "resistivity_times_mean_free_path_along_best_axis_1e-16_ohm_m2": 55.2, "resistivity_times_mean_free_path_along_worst_axis_1e-16_ohm_m2": 95.0}, "structure": {"cell": {"a": 4.743, "b": 6.816, "c": 27.261}, "sites": [["Ba", "2a", 0, 0, 0], ["Ba", "4j", 0.5, 0, 0.3752], ["Sr", "4i", 0, 0, 0.2428], ["Ca", "2c", 0.5, 0.5, 0], ["Ca", "4j", 0.5, 0, 0.1235]], "relaxed_in": "r²SCAN", "starting_structure": "a calculated one from the Alexandria database"}, "ground_state": {"method": "r²SCAN", "program": "dft", "energy_above_hull_meV_per_atom": 19, "magnetic_order": "ferromagnetic", "kind_of_order_is_decided_in_this_method": false}, "notes_on_the_results": {"notes": ["Those differ slightly, which adds to the error of any difference between the runs, and can by itself fail a check.", "The plasma frequency is 1.76 eV along a, 1.43 along b and 1.29 along c, with a root mean square of 1.50.", "The resistivity times λ is 55.2 × 10⁻¹⁶ Ω m² along a, 75.1 along b and 95.0 along c, with a harmonic mean of 71.5.", "The mean plasma frequency is 1.14 eV for the majority spin and 0.98 eV for the minority spin, which add in squares. In these sums the two spins have 0.31 and 0.22 states per eV and atom, with root-mean-square velocities of 2.98 and 3.04 × 10⁵ m/s. With one relaxation time, the current's spin polarisation is 14%, in favour of the majority spin.", "The remaining notes are on the crystal's structure and ground state.", "The magnetic order is undecided, since no order with opposed spins was tried. DFT often gives a metal weak moments that the real one lacks, so this one's may not be real."]}, "run_times": {"this_property": ["r²SCAN single point with band energies, 12 runs (8 atoms, 288 k-points, spin-polarised): from 72 s (bands at 40 k-points) to 1.9 min (bands at 725 k-points) on 16 vCPUs (AMD EPYC), summing to 19 min.", "r²SCAN single point with band energies, 9 runs (8 atoms, 288 k-points, spin-polarised): from 2.1 min (bands at 40 k-points) to 7.0 min (bands at 98 k-points) on 16 vCPUs (AMD EPYC), summing to 39 min.", "r²SCAN single point with band energies, 7 runs (8 atoms, 288 k-points, spin-polarised): from 3.1 min (bands at 320 k-points) to 4.8 min (bands at 724 k-points) on 32 vCPUs (AMD EPYC), summing to 28 min.", "BoltzTraP2, band interpolation and Boltzmann transport, 5 runs (8 atoms, 17 bands): from 3 s (40 irreducible k-points) to 14 s (1,449 irreducible k-points) on 4 vCPUs, summing to 30 s.", "Together these used 30 vCPU-hours."]}}